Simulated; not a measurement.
{"formula": "Na2Pb2USe6", "space_group": "C2/m", "property": "orbital make-up of the electronic states", "method": {"name": "r²SCAN+rVV10, with Löwdin's projections of the states", "program": "our DFT code", "known_error": "In our tests on 61 crystals, our DFT code and VASP agreed within 0.05 eV on a centre and 1 point on a share nine times in ten, but another choice of orbitals often changes a share by 10 to 60% of itself, and typically moves a centre by 0.1 eV, or by 0.3 for an early metal's d and 0.7 for a metal's p."}, "notes": ["Our DFT code projects the states on free atoms' orbitals, made orthogonal by Löwdin's method, and our own script averages over energy, so counts and shares are approximate.", "A shell's centre is the mean energy of the middle 80% of its filled states, over all its element's atoms, and its marks are the means around their 10% and 90% points. Its count includes its share of the bonds, so a formally empty shell has one too.", "Energies are from the valence-band top, and states are counted down to −12 eV, or −17 for Pb 6s, Pb 6p, U 6d and Se 4p. A shell may have gaps between its marks, so its centre is a mean and needn't be a level. Weight in a distant band can pull a mark far out, and the centre too.", "In reality the 5f states of U are much changed by spin–orbit coupling and by correlation, which are left out, so their figures are only a rough guide.", "The shares of the highest filled and the lowest empty state are means over any states that are degenerate with them. Those within 0.3 eV can differ, since a flatter band nearby can outweigh that state.", "The rest of the states lies in shells that aren't named, such as most elements' outer s, or in no orbital, as between the atoms. Most metals' empty p shells aren't projected on, so their neighbours' counts and shares take in part of that weight.", "The d shell of U is wide enough to take in part of the neighbours' states, so its weight in the filled states can be too high.", "These states are calculated without spin–orbit coupling, which would split Pb 6p and Se 4p.", "The remaining notes are on the crystal's structure and ground state.", "Without spin–orbit coupling, the gap in r²SCAN+rVV10 of a compound of Pb, Bi or Po can be far wider than the real one, as it is in PbTe and Bi₂Te₃.", "With spin–orbit coupling a gap in r²SCAN+rVV10 is usually too narrow, so it needn't be nearer the real one than the gap without."], "values": {"filled_shells": {"Pb 6s": {"electrons_per_atom": 1.9, "centre_eV": -6.69, "lower_mark_eV": -9.0, "upper_mark_eV": -0.7}, "Pb 6p": {"electrons_per_atom": 1.6, "centre_eV": null, "lower_mark_eV": null, "upper_mark_eV": -1.3}, "U 6d": {"electrons_per_atom": 2.9, "centre_eV": null, "lower_mark_eV": null, "upper_mark_eV": -1.0}, "U 5f": {"electrons_per_atom": 2.8, "centre_eV": -1.05, "lower_mark_eV": -2.1, "upper_mark_eV": -0.3}, "Se 4p": {"electrons_per_atom": 4.5, "centre_eV": -1.78, "lower_mark_eV": -3.4, "upper_mark_eV": -0.6}}, "shares_within_0.3_eV_of_the_valence_band_top_percent": {"Se 4p": 55, "U 5f": 27, "Pb 6s": 14, "U 6d": 3, "Pb 6p": 1, "the rest": 1}, "shares_within_0.3_eV_of_the_conduction_band_bottom_percent": {"U 5f": 95, "Se 4p": 3, "Pb 6p": 2, "the rest": 1}, "shares_of_the_highest_filled_state_percent": {"Se 4p": 49, "U 5f": 37, "Pb 6s": 13, "the rest": 1}, "shares_of_the_lowest_empty_state_percent": {"U 5f": 99}}, "structure": {"cell": {"a": 7.479, "b": 12.536, "c": 7.124, "beta": 110.88}, "sites": [["Na", "4g", 0, 0.1788, 0], ["Pb", "4h", 0, 0.3323, 0.5], ["U", "2c", 0, 0, 0.5], ["Se", "4i", 0.2112, 0, 0.266], ["Se", "8j", 0.2325, 0.1515, 0.7379]], "relaxed_in": "r²SCAN+rVV10", "starting_structure": "a calculated one from the Alexandria database"}, "ground_state": {"method": "r²SCAN+rVV10", "program": "our DFT code", "energy_above_hull_meV_per_atom": 64, "magnetic_order": "none"}, "notes_on_the_results": {"notes": ["Part of Pb 6p lies far down, among the s bands, which pull its lower mark down to −11.7 eV, and can pull its centre too, which comes out at −3.50 eV, so neither is given as a value.", "Part of U 6d lies far down, among the s bands, which pull its lower mark down to −12.1 eV, and can pull its centre too, which comes out at −4.06 eV, so neither is given as a value."]}, "run_times": {"this_property": ["Our DFT code, r²SCAN+rVV10 single point with density of states (11 atoms, 5×5×5 k-mesh, 9×9×9 k-mesh for the density of states): 69 s on 16 vCPUs (Intel Xeon)."]}}